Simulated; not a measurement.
{"formula": "Ni2IrPt", "space_group": "P4/mmm", "property": "Bader charges", "method": {"name": "r²SCAN, with Bader's analysis of the density", "program": "our DFT code", "known_error": "In our tests on over 100 crystals, our DFT code's and VASP's mean charges of an element differed by 0.01 e in the median, and by about 0.3 e at most, in perchlorates, where our DFT code's match a calculation with all the electrons."}, "notes": ["A Bader charge is not an oxidation state: in a salt it's usually smaller, and in an alloy it also counts how the atoms share the space.", "Our own script averages the atoms' charges, and gives any maximum of the density on a bond between two like atoms of a non-metal or metalloid to those atoms.", "Electrons between the atoms, as in an electride, count as an atom's unless the density has a maximum there.", "The values leave out spin–orbit coupling.", "The remaining notes are on the crystal's structure and ground state.", "r²SCAN can give a metal moments that are too large, or that the real one lacks, and can choose the wrong order."], "values": {"mean_charges_e": {"Ni": 0.38, "Ir": -0.33, "Pt": -0.43}, "mean_basin_volumes_Å3": {"Ni": 9.7, "Ir": 15.6, "Pt": 16.2}}, "structure": {"cell": {"a": 2.681, "c": 7.116}, "sites": [["Ni", "2g", 0, 0, 0.2437], ["Ir", "1c", 0.5, 0.5, 0], ["Pt", "1d", 0.5, 0.5, 0.5]], "relaxed_in": "r²SCAN", "starting_structure": "a calculated one from the Alexandria database"}, "ground_state": {"method": "r²SCAN", "program": "our DFT code", "energy_above_hull_meV_per_atom": 36, "magnetic_order": "antiferromagnetic"}, "run_times": {"this_property": ["Our DFT code, r²SCAN single point with Bader charges (8 atoms, 2,028 k-points, spin-polarised): 35 s on 16 vCPUs (AMD EPYC)."]}}